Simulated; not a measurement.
{"formula": "Rb2SrNpTe4", "space_group": "P2/m", "property": "band gap", "method": {"name": "HSE06, without phonons or spin–orbit coupling", "program": "dft", "known_error": "We have no test on such magnets, and in our tests on four magnetic dioxides of actinides HSE06 missed the measured gap by 0.3 eV on average."}, "notes": ["Whether the gap is direct is judged in the zone of the magnetic cell, which is twice as large as the crystal's primitive cell and folds its bands.", "Spin–orbit coupling, which is left out, splits a partly filled f shell, and may change this gap markedly.", "The remaining notes are on the crystal's structure and ground state.", "A partly filled 5f shell has several states in r²SCAN, and a calculation can end in one that is up to 0.1 eV per atom above the lowest, with another gap and another ranking of the magnetic orders.", "The ground state's moments on neptunium are the spins alone, without the orbital moments that spin–orbit coupling brings. The real moments on neptunium, and their order, may be quite different, or they may vanish.", "r²SCAN+rVV10 can choose the wrong magnetic order, or give one to a crystal that really has none."], "caution": "Some of these results are doubtful; see the notes after them.", "structure": {"cell": {"a": 8.182, "b": 4.633, "c": 8.732, "beta": 107.2}, "sites": [["Rb", "1a", 0, 0, 0], ["Rb", "1e", 0.5, 0.5, 0], ["Sr", "1f", 0, 0.5, 0.5], ["Np", "1g", 0.5, 0, 0.5], ["Te", "2m", 0.2588, 0, 0.7069], ["Te", "2n", 0.2823, 0.5, 0.2983]], "relaxed_in": "r²SCAN+rVV10", "starting_structure": "a calculated one from the Alexandria database"}, "values": {"band_gap_eV": 1.07, "gap_type": "indirect", "least_direct_gap_eV": 1.39, "band_gap_with_spin_orbit_eV": null}, "ground_state": {"method": "r²SCAN+rVV10", "program": "dft", "energy_above_hull_meV_per_atom": 48, "band_gap_eV": 0.44, "band_gap_with_spin_orbit_eV": 0.5, "magnetic_order": "antiferromagnetic"}, "notes_on_the_results": {"notes": ["HSE06's state is the lower of two that were found with the d or f orbitals filled differently, by 13 meV per atom.", "HSE06 with spin–orbit coupling isn't set up here for magnets. The change that the coupling makes in r²SCAN+rVV10 would leave a gap of 1.14 eV, but what it does to this partly filled shell there needn't hold in HSE06."]}, "run_times": {"this_property": ["HSE06 single point with band energies (16 atoms, 15 k-points, bands at 8 k-points, spin-polarised): 31 min on 16 vCPUs (Intel Xeon).", "HSE06 single point with band energies (16 atoms, 15 k-points, bands at 8 k-points, spin-polarised): 14 min on 32 vCPUs (AMD EPYC).", "PBEsol+U single point, 2 runs (16 atoms, 6 k-points, spin-polarised): 23 s to 6.0 min each on 4 vCPUs (Intel Xeon).", "PBEsol+U search for the lowest filling of the orbitals (16 atoms, 6 k-points, spin-polarised, light settings): 3.6 min on 4 vCPUs (Intel Xeon).", "Together these used 16 vCPU-hours."]}}